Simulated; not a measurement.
{"formula": "K2NaCo(CN)6", "space_group": "P2_1/c", "property": "orbital make-up of the electronic states", "method": {"name": "r²SCAN, with Löwdin's projections of the states", "program": "our DFT code", "known_error": "In our tests on 61 crystals, our DFT code and VASP agreed within 0.05 eV on a centre and 1 point on a share nine times in ten, but another choice of orbitals often changes a share by 10 to 60% of itself, and typically moves a centre by 0.1 eV, or by 0.3 for an early metal's d and 0.7 for a metal's p."}, "notes": ["Our DFT code projects the states on free atoms' orbitals, made orthogonal by Löwdin's method, and our own script averages over energy, so counts and shares are approximate.", "A shell's centre is the mean energy of the middle 80% of its filled states, over all its element's atoms, and its marks are the means around their 10% and 90% points. Its count includes its share of the bonds, so a formally empty shell has one too.", "What a shell has below the lowest energy that is counted, as in the 2s bands of N, O and F, is left out, so its count can be short.", "Energies are from the valence-band top, and states are counted down to −12 eV, or −17 for K 3p. A shell may have gaps between its marks, so its centre is a mean and needn't be a level. Weight in a distant band can pull a mark far out, and the centre too.", "The shares of the highest filled and the lowest empty state are means over any states that are degenerate with them. Those within 0.3 eV can differ, since a flatter band nearby can outweigh that state.", "The remaining notes are on the crystal's structure and ground state.", "The gap in r²SCAN is typically 20 to 30% too narrow, by our tests.", "r²SCAN puts the magnetic metals Cr, Fe and Co too low in energy beside many of their compounds, so this crystal's energy above the hull may be too high."], "caution": "Some of these results are doubtful; see the notes after them.", "values": {"filled_shells": {"K 3p": {"electrons_per_atom": 6.0, "centre_eV": -11.26, "lower_mark_eV": -11.3, "upper_mark_eV": -11.2}, "Co 3d": {"electrons_per_atom": 7.6, "centre_eV": -1.56, "lower_mark_eV": -5.0, "upper_mark_eV": -0.1}, "C 2p": {"electrons_per_atom": 2.5, "centre_eV": -2.76, "lower_mark_eV": -5.8, "upper_mark_eV": -1.1}, "N 2p": {"electrons_per_atom": 3.7, "centre_eV": -1.95, "lower_mark_eV": -3.8, "upper_mark_eV": -0.7}}, "shares_within_0.3_eV_of_the_valence_band_top_percent": {"Co 3d": 69, "N 2p": 27, "C 2p": 3, "the rest": 1}, "shares_within_0.3_eV_of_the_conduction_band_bottom_percent": {"Co 3d": 44, "C 2p": 12, "N 2p": 4, "the rest": 40}, "shares_of_the_highest_filled_state_percent": {"Co 3d": 67, "N 2p": 28, "C 2p": 4, "the rest": 1}, "shares_of_the_lowest_empty_state_percent": {"Co 3d": 44, "C 2p": 13, "N 2p": 3, "the rest": 40}}, "structure": {"cell": {"a": 6.997, "b": 7.516, "c": 12.257, "beta": 123.5}, "sites": [["K", "4e", 0.2159, 0.0819, 0.7454], ["Na", "2a", 0, 0, 0], ["Co", "2d", 0.5, 0, 0.5], ["C", "4e", 0.2429, 0.1314, 0.4616], ["C", "4e", 0.324, 0.7084, 0.9511], ["C", "4e", 0.4161, 0.0282, 0.3273], ["N", "4e", 0.0803, 0.2115, 0.4351], ["N", "4e", 0.2094, 0.6653, 0.4193], ["N", "4e", 0.3616, 0.0488, 0.2198]], "relaxed_in": "r²SCAN", "starting_structure": "a measured one from the Crystallography Open Database"}, "ground_state": {"method": "r²SCAN", "program": "our DFT code", "energy_above_hull_meV_per_atom": 61, "magnetic_order": "none"}, "notes_on_the_results": {"notes": ["The highest energy at which K 3p holds most of the states is −11.20 eV, and the next band begins 3.30 eV above that.", "The rest of the states lies in shells that aren't named, such as most elements' outer s, or in no orbital, as between the atoms. At the conduction-band bottom it is so large that the named shells are a poor description. Most metals' empty p shells aren't projected on, so their neighbours' counts and shares take in part of that weight."]}, "run_times": {"this_property": ["Our DFT code, r²SCAN single point with density of states (32 atoms, 48 k-points, 384-point k-mesh for the density of states): 68 s on 16 vCPUs (AMD EPYC)."]}}